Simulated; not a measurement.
{"formula": "CaS3O10", "space_group": "P2_1/c", "property": "lattice thermal conductivity", "of": {"temperature_K": 600}, "method": {"name": "the phonons' Boltzmann equation with three-phonon, four-phonon and isotope scattering, and wave-like tunnelling between branches, on forces from r²SCAN", "program": "The DFT code, phono3py 4.13 and FourPhonon 1.3, with our own scripts for the force constants", "known_error": "In our tests near 300 K, some in PBEsol, crystals that were too anharmonic for this method or had imaginary modes came out at 0.3 to 4 times the measured value."}, "notes": ["The crystal is taken as perfectly ordered, and any mixing of its elements on one kind of site, as in a solid solution, would usually lower the conductivity, and greatly if their masses differ widely.", "An element's sites are numbered in the order in which the structure lists them.", "Wavevectors q are in the reciprocal axes of the conventional cell.", "The remaining notes are on the crystal's structure and ground state.", "The gap in r²SCAN is typically 20 to 30% too narrow, by our tests."], "caution": "Some of these results are doubtful; see the notes after them.", "structure": {"cell": {"a": 8.425, "b": 9.075, "c": 12.935, "beta": 128.83}, "sites": [["Ca", "4e", 0.2259, 0.2253, 0.0228], ["S", "4e", 0.0556, 0.0763, 0.2128], ["S", "4e", 0.2961, 0.612, 0.1388], ["S", "4e", 0.3533, 0.6645, 0.502], ["O", "4e", 0.0078, 0.5759, 0.6728], ["O", "4e", 0.0918, 0.6552, 0.0795], ["O", "4e", 0.1182, 0.1609, 0.1497], ["O", "4e", 0.1646, 0.1045, 0.3511], ["O", "4e", 0.1784, 0.6497, 0.3488], ["O", "4e", 0.3196, 0.5644, 0.5716], ["O", "4e", 0.328, 0.0423, 0.6338], ["O", "4e", 0.3299, 0.6721, 0.0273], ["O", "4e", 0.4526, 0.6863, 0.26], ["O", "4e", 0.4608, 0.1578, 0.9793]], "relaxed_in": "r²SCAN", "starting_structure": "a calculated one from the Materials Project"}, "values": {"conductivity_W_per_m_K": null}, "ground_state": {"method": "r²SCAN", "program": "dft", "energy_above_hull_meV_per_atom": 0, "magnetic_order": "none"}, "notes_on_the_results": {"notes": ["The conductivity isn't settled, since the calculation gives its phonons a mean width of 28.7% of their frequencies, counting none as over 100%, which is too wide for the method, whose limit is 8%. That width may be the method's error, since the crystal has stiff bonds, with phonons up to 1425 cm⁻¹, and where such bonds swing, as in a molecular ion, this method can overstate four-phonon scattering. Without four-phonon scattering, whose calculated rates are unsure once they are so high, the mean width would be 7.5%. The fitted force constants give no imaginary phonon.", "The solution itself came to 1.12 W/(m K), as a mean over directions. That and the figures below may be far off, and count as no values. In our tests, crystals that were too anharmonic mostly came out at 0.4 to 0.9 times their measured conductivities, but CuI at 4 times. The force constants were fitted to the forces in 70 randomly displaced supercells, with Born charges found by perturbation theory with r²SCAN.", "By direction, the solution came to 1.09 W/(m K) along a, 1.18 along b and 1.08 along c.", "The heat capacity is 2.53 MJ/(m³ K). In displacements as large as classical thermal motion's, the cubic forces are 19% of the harmonic ones. The strongest bonds set that figure, which says little of a loosely held atom. Over all the modes, most of which carry little heat, the phonons' widths are on average 28.7% of their frequencies, and would be 7.5% without four-phonon scattering. Four-phonon collisions make 60% of the scattering of those that carry the heat.", "Half of the heat is carried by phonons below 85 cm⁻¹, and nine tenths below 595, in a spectrum that reaches 1425 and whose widest gap runs from 882 to 1095. Half is carried by free paths of over 0.23 nm, in modes that hold 2.1% of the heat capacity. Half is carried by phonons that are faster than 1.3 km/s, and half by those that live longer than 0.28 ps. These medians follow whichever modes still carry the heat, so more scattering can raise them.", "By frequency, in steps of 200 cm⁻¹ from zero, the shares of the heat are 66, 11, 13, 3, 2 and 0%, with 5% above 1200. By branch, counted from the lowest at each wavevector, the first 6 carry 5, 31, 3, 1, 1 and 2%, and the other 162 together 58%.", "These are the 8 modes with the largest shares of the heat on this mesh of 75 wavevectors, each with its number of equivalent wavevectors, its frequency, speed and lifetime, and their joint share: branch 2 at q = (1/5, 0, −1/3), ×2, 26 cm⁻¹, 3.0 km/s, 2.1 ps, 11.8%; branch 2 at q = (1/5, 0, 0), ×2, 31 cm⁻¹, 3.0 km/s, 0.90 ps, 5.7%; branch 2 at q = (0, 1/5, 0), ×2, 24 cm⁻¹, 3.1 km/s, 0.94 ps, 4.4%; branch 2 at q = (1/5, 1/5, −1/3), ×4, 35 cm⁻¹, 2.7 km/s, 0.45 ps, 3.4%; branch 1 at q = (0, 0, 1/3), ×2, 31 cm⁻¹, 2.4 km/s, 0.63 ps, 2.7%; branch 2 at q = (0, 0, 1/3), ×2, 35 cm⁻¹, 3.0 km/s, 0.39 ps, 2.4%; branch 2 at q = (0, 1/5, 1/3), ×4, 35 cm⁻¹, 2.4 km/s, 0.34 ps, 2.2%; branch 7 at q = (2/5, 2/5, −2/3), ×4, 66 cm⁻¹, 1.7 km/s, 0.55 ps, 1.2%. The modes nearest Γ also stand for the longer waves that the mesh misses, so their shares, and those of the lowest frequencies, depend on the mesh. The four-phonon rates are sampled at random, so the lifetime and share of a mode that is scattered mostly that way can be far off.", "It would be 13% higher without four-phonon scattering, the same with one isotope of each element, and the same by relaxation times. Tunnelling between modes gives 96% of it, or 1.1 W/(m K), which is left out of the shares of the heat above. In grains of 100 nm, whose walls scatter every phonon, it is 1.12 W/(m K), or 100% as much. That includes 1.1 W/(m K) of tunnelling, which was calculated again with the walls' scattering added to the modes' widths. Of the heat in those grains, tunnelling aside, half is carried below 88 cm⁻¹ and nine tenths below 597, and the lowest three branches carry 38%. With tunnelling, the conductivity within such a grain is 1.09 W/(m K) along a, 1.18 along b and 1.07 along c. Tunnelling isn't calculated again for the mean values without four-phonon scattering and with one isotope of each element, but is held at 1.1 W/(m K).", "By the fitted force constants, the lowest optical mode at Γ is 40 cm⁻¹, with 87% of its kinetic energy on O (21% on O8 and 16% on O1) and 12% on S; and the lowest mode of the waves that double the cell, at q = (1/2, 0, 1/2), is 33 cm⁻¹, with 74% of its kinetic energy on O (23% on O8) and 20% on S. Under 40 cm⁻¹ the fit can be off by tens of cm⁻¹, and can hide a weak instability. A mode can be low because its atoms are heavy, so these shares needn't show which atom is held most loosely.", "At 600 K its phonons are strongly damped. Heat then also shifts their frequencies, which is left out, and can change the value by a third or more. The widths and the four-phonon share may be too high, and the conductivity too low, since the crystal has stiff bonds, with phonons up to 1425 cm⁻¹, and where such bonds swing, as in a molecular ion, this method can overstate four-phonon scattering.", "A separate calculation of its harmonic spectrum, by frozen waves, found no imaginary mode at its own wavevectors."]}, "run_times": {"this_property": ["Drawing of randomly displaced supercells: 11 s on 4 vCPUs (AMD EPYC).", "r²SCAN single point, 74 runs: from 7 s (168 atoms, 1 k-point) to 76 s (280 atoms, 4 k-points) on 16 vCPUs (AMD EPYC), summing to 38 min.", "r²SCAN DFPT permittivity and Born charges with their ground state (56 atoms, 12 k-points, further k-points of its own for the field's response): 32 s on 16 vCPUs (AMD EPYC).", "phono3py and FourPhonon, phonon Boltzmann transport with three-phonon scattering and randomly sampled four-phonon processes, after a fit of force constants to given forces (56 atoms, 75 three-phonon q-points): 26 min on 32 vCPUs (AMD EPYC).", "Together these used 24 vCPU-hours."]}}